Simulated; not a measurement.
{"formula": "HfZr3BN3", "space_group": "Pm-3m", "property": "optical response and colour of a metal", "method": {"name": "r²SCAN", "program": "dft", "known_error": "In our tests on 21 metals, its reflectance near 633 nm missed the measured one by 4 percentage points in the median, but by 19 to 28 in copper, TiN and AuAl₂, and in an earlier test by 38 in VN."}, "notes": ["The spectrum is that of independent particles, without local fields or spin–orbit coupling. The free electrons' damping isn't calculated, but taken as 0.1 eV. The transitions between bands are smeared by 0.1 eV, and their lifetimes, which would smooth peaks and dips, are left out.", "A reflectance is a flat surface's at normal incidence, and the colour is that of its mirror reflection in daylight. They and ε are means over polarisations. The film is free-standing and has that mean ε, and the sunlight is AM1.5G. The sphere is far smaller than the wavelength, and a value for a range is a mean over photon energy.", "The lowest plasmon is taken as the first energy at which ε₁ rises through zero with an ε₂ under 2, or under 5 if that zero is sharp. The strongest peak of energy loss can lie far higher. Over 8 eV ε₁ often grazes zero, so the plasmon can be many eV wide, and another zero could have counted. Its energy hasn't been tested against measurement."], "values": {"unscreened_plasma_energy_of_free_electrons_eV": 5.46, "lowest_plasmon_eV": 16.22, "interband_onset_eV": null, "reflectance_percent": {"450 nm": 35, "550 nm": 45, "633 nm": 51, "650 nm": 50}, "permittivity_at_633_nm": {"ε1": -3.0, "ε2": 12}, "interband_ε2": {"0.5 eV": 53, "0.75 eV": 49, "1 eV": 17, "1.25 eV": 9.3, "1.5 eV": 8.3, "2 eV": 11, "3 eV": 6.0, "5 eV": 8.9}, "plasmonic_quality_−ε1/ε2_at_633_nm": 0.25, "colour_CIELAB": {"L*": 73, "a*": 2, "b*": 12, "C*": 12}, "sunlight_absorbed_by_an_opaque_piece_percent": 41, "daylight_through_a_10_nm_film_percent": 43, "absorption_of_a_small_sphere_in_water_um2_per_um3": {"400 to 700 nm": 26, "700 to 1350 nm": 8.8}, "mean_interband_ε2_from_800_to_2500_nm": 27}, "structure": {"cell": {"a": 4.641}, "sites": [["Hf", "1a", 0, 0, 0], ["Zr", "3c", 0, 0.5, 0.5], ["B", "1b", 0.5, 0.5, 0.5], ["N", "3d", 0.5, 0, 0]], "relaxed_in": "r²SCAN", "starting_structure": "a calculated one, made by putting other elements into a structure from the Materials Project or the Crystallography Open Database and relaxing it with the learned potential PET-OMat"}, "ground_state": {"method": "r²SCAN", "program": "dft", "energy_above_hull_meV_per_atom": 46, "magnetic_order": "none"}, "notes_on_the_results": {"notes": ["The mean ε₁ first rises through zero at 2.56 eV, but with an ε₂ of 7.8 that is too damped to count as a plasmon. The lowest zero that is sharp, or has little loss, is the plasmon at 16.22 eV.", "Up to 8 eV, the mean ε₂ of the transitions between bands has local peaks of 12 at 1.9 eV, 9.0 at 5.1 eV and 9.3 at 7.3 eV. It is already over 1 at 0.3 eV, the lowest energy that is looked at, so no onset is given. A clear window, in which it stays under 1 just above the plasmon, is looked for only where the plasmon lies under 5 eV.", "Between 0.5 and 5 eV, a small sphere of it in water absorbs with its most prominent peak at 2.92 eV, where its cross-section for each volume is 32 μm² per μm³ and ε is 1.0 + 6.6i. The sphere's plasmon needs ε₁ near −3.5 and a small ε₂."]}, "run_times": {"this_property": ["r²SCAN single point with independent-particle optics (8 atoms, 686 k-points, 95 bands, k·p interpolation between the k-points): 29 s on 4 vCPUs (AMD EPYC)."]}}